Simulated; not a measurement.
{"formula": "PaP2", "space_group": "P4/nmm", "property": "orbital make-up of the electronic states", "method": {"name": "r²SCAN, with Löwdin's projections of the states", "program": "our DFT code", "known_error": "In our tests on 61 crystals, our DFT code and VASP agreed within 0.05 eV on a centre and 1 point on a share nine times in ten, but another choice of orbitals often changes a share by 10 to 60% of itself, and typically moves a centre by 0.1 eV, or by 0.3 for an early metal's d and 0.7 for a metal's p."}, "notes": ["Our DFT code projects the states on free atoms' orbitals, made orthogonal by Löwdin's method, and our own script averages over energy, so counts and shares are approximate.", "A shell's centre is the mean energy of the middle 80% of its filled states, over all its element's atoms, and its marks are the means around their 10% and 90% points. Its count includes its share of the bonds, so a formally empty shell has one too.", "Energies are from the Fermi level, and states are counted down to −12 eV, or −17 for Pa 6d and P 3p. A shell may have gaps between its marks, so its centre is a mean and needn't be a level. Weight in a distant band can pull a mark far out, and the centre too.", "In reality the 5f states of Pa are much changed by spin–orbit coupling and by correlation, which are left out, so their figures are only a rough guide.", "Densities of states are of both spins, and are converged to about 5%, except beside narrow peaks and in dips. Those at the Fermi level are averaged over about 0.1 eV, so beside a steep edge they take in its tail.", "The rest of the states lies in shells that aren't named, such as most elements' outer s, or in no orbital, as between the atoms. Most metals' empty p shells aren't projected on, so their neighbours' counts and shares take in part of that weight.", "The d shell of Pa is wide enough to take in part of the neighbours' states, so its weight in the filled states and at the Fermi level can be too high.", "The remaining notes are on the crystal's structure and ground state.", "A real form can lie above another if it is made at high pressure or temperature. DFT can also misrank two forms, as r²SCAN puts rutile above anatase, and hcp Co above bcc.", "Few compounds of Pa have been made, so a missing competing phase is likelier than usual.", "DFT can miss strong correlation in the 5f bands of protactinium, so the real states at the Fermi level may be quite different."], "values": {"filled_shells": {"Pa 6d": {"electrons_per_atom": 3.0, "centre_eV": null, "lower_mark_eV": null, "upper_mark_eV": -1.8}, "Pa 5f": {"electrons_per_atom": 1.7, "centre_eV": -1.71, "lower_mark_eV": -4.7, "upper_mark_eV": -0.2}, "P 3p": {"electrons_per_atom": 3.3, "centre_eV": -3.1, "lower_mark_eV": -5.7, "upper_mark_eV": -1.3}}, "states_at_the_fermi_level_per_eV_per_atom": 0.55, "mean_states_per_eV_per_atom_in_ranges_from_the_fermi_level": {"−1.5 to 0 eV": 0.41, "−0.3 to 0 eV": 0.37, "0 to 0.3 eV": 0.61, "0 to 1.5 eV": 2.0}, "shares_at_the_fermi_level_percent": {"Pa 5f": 63, "P 3p": 19, "Pa 6d": 14, "the rest": 4}, "states_at_the_fermi_level_per_eV_per_atom_of_its_element": {"Pa 6d": 0.23, "Pa 5f": 1.03, "P 3p": 0.16}}, "structure": {"origin_choice": 2, "cell": {"a": 3.859, "c": 7.883}, "sites": [["Pa", "2c", 0.25, 0.25, 0.278], ["P", "2a", 0.75, 0.25, 0], ["P", "2c", 0.25, 0.25, 0.6385]], "relaxed_in": "r²SCAN", "starting_structure": "a calculated one from the Materials Project"}, "ground_state": {"method": "r²SCAN", "program": "our DFT code", "energy_above_hull_meV_per_atom": 6, "magnetic_order": "none"}, "notes_on_the_results": {"notes": ["Part of Pa 6d lies far down, among the s bands, which pull its lower mark down to −10.4 eV, and can pull its centre too, which comes out at −4.58 eV, so neither is given as a value.", "Within 1.5 eV of the Fermi level the density of states, per eV and atom and averaged over about 0.1 eV, is highest (4.24) at +1.00 eV. It stays above half of that from +0.73 to +1.23 eV. Within 1.5 eV of the Fermi level it is lowest (0.31) at −0.20 eV.", "The remaining notes are on the crystal's structure and ground state.", "The crystal lies 6 meV per atom above another structure of this formula, one built by analogy with a form of UP₂, in space group I4mm."]}, "run_times": {"this_property": ["Our DFT code, r²SCAN single point with density of states (6 atoms, 405 k-points, 2,601-point k-mesh for the density of states): 24 s on 4 vCPUs (AMD EPYC)."]}}